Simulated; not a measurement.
{"formula": "La2Au4Al3Sn", "space_group": "P-4m2", "property": "electric field gradients and quadrupole couplings", "method": {"name": "r²SCAN", "program": "dft", "known_error": "These runs use's own PAW data, which differ from the ground state's."}, "notes": ["The gradients are for atoms at rest. Vzz is the tensor's principal value of largest size. A coupling is the size of eQVzz/h, for the isotope's tabulated quadrupole moment Q (Stone, IAEA, INDC(NDS)-0833, 2021). A site's number counts its element's sites in the structure's order.", "Spin–orbit coupling is left out, which can move the gradients at and beside Au and Sn. In our tests it moved some heavy elements' by next to nothing, and Bi's in Bi₂Se₃ by over half."], "caution": "Some of these results are doubtful; see the notes after them.", "values": {"sites": {"La": {"Vzz_1e21_V_per_m2": 6.21, "asymmetry": 0.51, "isotope": "139La", "quadrupole_coupling_size_MHz": 30.9, "highest_NQR_line_MHz": 6.45}, "Au1": {"Vzz_1e21_V_per_m2": -13.1, "asymmetry": 0.0, "Vzz_axis": "along c", "isotope": "197Au", "quadrupole_coupling_size_MHz": 174, "highest_NQR_line_MHz": 86.8}, "Au2": {"Vzz_1e21_V_per_m2": -12.0, "asymmetry": 0.0, "Vzz_axis": "along c", "isotope": "197Au", "quadrupole_coupling_size_MHz": 159, "highest_NQR_line_MHz": 79.5}, "Au3": {"Vzz_1e21_V_per_m2": 2.92, "asymmetry": 0.41, "Vzz_axis": "at right angles to c", "isotope": "197Au", "quadrupole_coupling_size_MHz": 38.7, "highest_NQR_line_MHz": 19.9}, "Al1": {"Vzz_1e21_V_per_m2": -1.9, "asymmetry": 0.0, "isotope": "27Al", "quadrupole_coupling_size_MHz": 6.75, "highest_NQR_line_MHz": 2.03}, "Al2": {"Vzz_1e21_V_per_m2": 0.14, "asymmetry": 0.86, "isotope": "27Al", "quadrupole_coupling_size_MHz": 0.494, "highest_NQR_line_MHz": 0.134}, "Sn": {"Vzz_1e21_V_per_m2": -9.04, "asymmetry": 0.0}}}, "structure": {"cell": {"a": 4.473, "c": 10.803}, "sites": [["La", "2g", 0, 0.5, 0.2411], ["Au", "1a", 0, 0, 0], ["Au", "1b", 0.5, 0.5, 0], ["Au", "2g", 0, 0.5, 0.6443], ["Al", "1c", 0.5, 0.5, 0.5], ["Al", "2g", 0, 0.5, 0.8778], ["Sn", "1d", 0, 0, 0.5]], "relaxed_in": "r²SCAN", "starting_structure": "a calculated one from the Alexandria database"}, "ground_state": {"method": "r²SCAN", "program": "dft", "energy_above_hull_meV_per_atom": 19, "magnetic_order": "none"}, "notes_on_the_results": {"notes": ["By Löwdin's projections in the DFT code, Au1's d orbitals hold 9.59 electrons, and dxy + dx²−y² − (dxz + dyz)/2 − dz² is +0.02, with z along the axis of Vzz; Au2's d orbitals hold 9.59 electrons, and dxy + dx²−y² − (dxz + dyz)/2 − dz² is +0.02, with z along the axis of Vzz; Au3's d orbitals hold 9.55 electrons, and dxy + dx²−y² − (dxz + dyz)/2 − dz² is 0.00, with z along the axis of Vzz. These counts move charge from anions to cations, so they compare only between sites with like neighbours, and to about 0.03 electron. A positive imbalance makes Vzz more positive, but uneven p orbitals, which aren't counted, often outweigh it.", "The gradient at Au1, Au2 and Au3 is less sure than the known error says. Those of linear gold(I) were 11 to 38% too small, and those of square-planar gold(III) up to 1.9 mm/s off, most of all where the measured one is near zero.", "At La, Al1, Al2 and Sn, a coarser mesh of k-points may change the gradient by up to a quarter, or by 0.04 × 10²¹ V/m² where it is small.", "Where the asymmetry is near 1, Vzz's sign and axis say little."]}, "run_times": {"this_property": ["r²SCAN single point with electric field gradients (10 atoms, 1,960 k-points): 3.5 min on 4 vCPUs (Intel Xeon).", "r²SCAN single point with electric field gradients on a coarser k-mesh as a check (10 atoms, 800 k-points): 64 s on 4 vCPUs (Intel Xeon).", "r²SCAN single point (10 atoms, 384 k-points): 35 s on 4 vCPUs (AMD EPYC).", "Together these used 21 vCPU-minutes."]}}